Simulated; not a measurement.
{"formula": "PtSb2", "space_group": "Pa-3", "property": "the elastic constants, and the bulk, shear and Young's moduli", "method": {"name": "small strains, starting from the crystal as relaxed in r²SCAN+D3", "program": "our DFT code", "run_in": "r²SCAN+D3", "as_run": ["Our DFT code strained the relaxed crystal, in r²SCAN+D3."], "in_general": "The cell is strained slightly along each independent direction, its atoms are relaxed, and the elastic constants are read from the stresses, in the ground state's own method and magnetic order. The moduli are Hill's means for a dense polycrystal at 0 K. They say how a perfect crystal gives at first, and nothing of when it yields or breaks. Our DFT code, VASP or ABINIT gives the forces and stresses, and our own scripts fit the constants to them. Outside our DFT code they also relax the atoms, and they correct VASP's stress for its cutoff."}, "notes": ["Our DFT code strained the relaxed crystal, in r²SCAN+D3."], "values": {"bulk_modulus_in_GPa": 124, "shear_modulus_in_GPa": 73, "Young's_modulus_in_GPa": 184}, "structure": {"cell": {"a": 6.468}, "sites": [["Pt", "4a", 0, 0, 0], ["Sb", "8c", 0.3753, 0.3753, 0.3753]], "relaxed_in": "r²SCAN+D3", "starting_structure": "a measured one from the Crystallography Open Database"}, "notes_on_the_results": {"notes": ["Elastic constants in GPa (atoms relaxed under strains of about 2%): C₁₁ = 256, C₁₂ = 57.8, C₄₄ = 59.8.", "A polycrystal, by Hill's mean: bulk modulus 124 GPa, shear modulus 73.3 GPa, Young's modulus 184 GPa, Poisson's ratio 0.25."]}, "run_times": {"this_calculation": ["Our DFT code, r²SCAN+D3 relaxation in a fixed cell for the elastic constants, 2 runs (12 atoms, 11×11×11 k-mesh, 4 steps): 4.6 to 5.6 min each on 16 vCPUs (Intel Xeon)."]}}